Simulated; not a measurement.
{"formula": "C7H15N3O6", "space_group": "P1", "property": "effective masses", "method": {"name": "r²SCAN+rVV10 without spin–orbit coupling or phonons, as the bare bands' conductivity masses, averaged over each edge's carriers at 300 K", "program": "The DFT code and BoltzTraP2 26.3.1"}, "notes": ["A carrier's mass is the harmonic mean over directions.", "The distance to the next band is the least at one k-point, among the states within 0.1 eV of the edge.", "Values are capped at 50 mₑ. A heavier mass is only rough, and the interpolation's noise can make it far too light.", "Coordinates of k are in the reciprocal axes of the conventional cell.", "The remaining notes are on the crystal's structure and ground state.", "In a crystal of molecules, the gap in r²SCAN+rVV10 was typically 35 to 45% narrower than by G₀W₀ in our tests."], "caution": "Some of these results are doubtful; see the notes after them.", "values": {"electron_mass_mₑ": 7.3, "electron_masses_by_direction_mₑ": {"at 10° from [011]": 3.1, "at 26° from the normal to the bc plane": 15, "at 7° from [1−11]": 38}, "electron_density_of_states_mass_mₑ": 10, "effective_density_of_conduction_states_at_300_K_per_cm3": 8.3e+20, "conduction_bottom_at": "zone-boundary point k = (0.5, −0.5, 0)", "distance_to_the_next_conduction_band_eV": 0.29, "hole_mass_mₑ": 5.4, "hole_masses_by_direction_mₑ": {"at 4° from a": 2.0, "at 20° from b": 18, "at 2° from the normal to the ab plane": "over 50"}, "hole_density_of_states_mass_mₑ": 8.2, "effective_density_of_valence_states_at_300_K_per_cm3": 5.8e+20, "valence_top_at": "zone-boundary point k = (0.5, 0, 0)", "distance_to_the_next_valence_band_eV": 0.11}, "structure": {"cell": {"a": 4.691, "b": 7.338, "c": 8.365, "alpha": 114.17, "beta": 90.57, "gamma": 105.3}, "sites": [["C", "1a", 0, 0, 0], ["C", "1a", 0.0414, 0.7876, 0.8958], ["C", "1a", 0.1195, 0.1579, 0.9216], ["C", "1a", 0.287, 0.6884, 0.3113], ["C", "1a", 0.3389, 0.4883, 0.1766], ["C", "1a", 0.5007, 0.8755, 0.2957], ["C", "1a", 0.9243, 0.0839, 0.7477], ["H", "1a", 0.0556, 0.6856, 0.2917], ["H", "1a", 0.1272, 0.064, 0.1311], ["H", "1a", 0.2032, 0.2045, 0.4383], ["H", "1a", 0.2355, 0.8017, 0.5763], ["H", "1a", 0.2561, 0.555, 0.4912], ["H", "1a", 0.3486, 0.1633, 0.8963], ["H", "1a", 0.4456, 0.8674, 0.1656], ["H", "1a", 0.5713, 0.7587, 0.5367], ["H", "1a", 0.5704, 0.0964, 0.5451], ["H", "1a", 0.5932, 0.6446, 0.861], ["H", "1a", 0.7282, 0.8645, 0.3061], ["H", "1a", 0.7663, 0.9887, 0.0158], ["H", "1a", 0.8191, 0.4765, 0.7945], ["H", "1a", 0.8826, 0.2352, 0.4337], ["H", "1a", 0.911, 0.3898, 0.0609], ["O", "1a", 0.0935, 0.3007, 0.4387], ["O", "1a", 0.2942, 0.7708, 0.8655], ["O", "1a", 0.4837, 0.0703, 0.4245], ["O", "1a", 0.5799, 0.454, 0.1904], ["O", "1a", 0.7441, 0.181, 0.7395], ["O", "1a", 0.9434, 0.9184, 0.6236], ["N", "1a", 0.1139, 0.3633, 0.0468], ["N", "1a", 0.3443, 0.7017, 0.4917], ["N", "1a", 0.7991, 0.6236, 0.8495]], "relaxed_in": "r²SCAN+rVV10", "starting_structure": "a measured one from the Crystallography Open Database"}, "ground_state": {"method": "r²SCAN+rVV10", "program": "dft", "energy_above_hull_meV_per_atom": 120, "magnetic_order": "none"}, "notes_on_the_results": {"notes": ["Holes, whose edge lies at the zone-boundary point k = (0.5, 0, 0): 2.04 mₑ at 4° from a, 17.5 at 20° from b and 250 at 2° from the normal to the ab plane, with a harmonic mean of 5.43. Their density-of-states mass, with all bands and valleys, is 8.16 mₑ. At the edge's own wavevector, the next band lies 0.33 eV lower. Among the states within 0.1 eV of the edge, that vertical distance falls to about 0.11 eV.", "HSE06 puts the valence top at zone-boundary point k = (0.5, 0, −0.5), so the holes' masses may differ from these."], "on_the_method": {"known_error": "We have no test on crystals of molecules or on bands as narrow as its electrons' and holes', whose masses depend strongly on the functional, and whose real carriers often hop as small polarons."}}, "run_times": {"this_property": ["r²SCAN+rVV10 single point with band energies, 5 runs (31 atoms, 45 k-points): from 6 s (bands at 1 k-point) to 25 s (bands at 320 k-points) on 16 vCPUs (AMD EPYC), summing to 91 s.", "BoltzTraP2, band interpolation and Boltzmann transport (31 atoms, 5 bands, 377 irreducible k-points): 5 s on 4 vCPUs (AMD EPYC).", "Together these used 25 vCPU-minutes."]}}